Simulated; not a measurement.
{"formula": "Tl2AgCuSe4", "space_group": "I-4", "property": "band gap", "method": {"name": "HSE06, without phonons or spin–orbit coupling, but for the values that name the coupling", "program": "dft", "known_error": "In our tests HSE06 closed several narrow gaps, of up to 0.3 eV, and an optical one of 0.75 eV. A zero can also be false where the real crystal has a lower symmetry."}, "notes": ["The calculation keeps the crystal's symmetry, so it could miss a gap that needs orbitals or charges to order, or atoms to pair.", "The remaining notes are on the crystal's structure and ground state.", "r²SCAN+rVV10 puts Cu's and Ag's filled d levels too high, so such a compound's gap is typically 0.6 to 1.1 eV too narrow, and can close."], "values": {"band_gap_eV": 0.0, "band_gap_with_spin_orbit_eV": 0.0}, "structure": {"cell": {"a": 5.957, "c": 12.136}, "sites": [["Tl", "2a", 0, 0, 0], ["Tl", "2c", 0, 0.5, 0.25], ["Ag", "2b", 0, 0, 0.5], ["Cu", "2d", 0, 0.5, 0.75], ["Se", "8g", 0.2219, 0.267, 0.6322]], "relaxed_in": "r²SCAN+rVV10", "starting_structure": "a calculated one from the Open Quantum Materials Database"}, "ground_state": {"method": "r²SCAN+rVV10", "program": "dft", "energy_above_hull_meV_per_atom": 20, "band_gap_eV": 0.0, "band_gap_with_spin_orbit_eV": 0.0, "magnetic_order": "none"}, "notes_on_the_results": {"notes": ["The bands touch, cross or nearly do, so any gap is under 0.05 eV.", "The band edges aren't followed once the gap has closed, so how far the bands overlap or have crossed is unknown.", "When HSE06 is made self-consistent with spin–orbit coupling, any gap is still under 0.05 eV."]}, "run_times": {"this_property": ["HSE06 single point with band energies (8 atoms, 75 k-points, bands at 3 k-points): 38 s on 16 vCPUs (Intel Xeon).", "HSE06 single point (8 atoms, 75 k-points): 14 s on 16 vCPUs (AMD EPYC).", "HSE06+SOC single point with band energies (8 atoms, 75 k-points, bands at 1 k-point): 1.7 min on 32 vCPUs (AMD EPYC).", "Together these used 69 vCPU-minutes."]}}